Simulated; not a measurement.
{"formula": "TbAl2Ge2", "space_group": "P-3m1", "property": "plasma frequency and Fermi velocity", "method": {"name": "r²SCAN", "program": "Our DFT code and BoltzTraP2 26.3.1", "known_error": "In our tests on 28 metals, its plasma frequencies missed the measured ones by 13% in the median and were mostly too high, most of all in the magnets Fe and FeSn, at 1.7 and 2.6 times the measured."}, "notes": ["BoltzTraP2 interpolated the bands from 231 irreducible k-points. The sums over the Fermi surface are at 300 K, without spin–orbit coupling. The plasma frequency is Drude's, unscreened. All electrons are taken to have one mean free path λ, which isn't calculated. Correlations that make electrons heavier are left out.", "The remaining notes are on the crystal's structure and ground state.", "Tb is calculated as trivalent, with its 4f electrons held in the core, so their moment and levels are left out. Its PAW file is pslibrary's, regenerated with an added f projector that was set by agreement with VASP."], "values": {"plasma_frequency_eV": 4.87, "rms_fermi_velocity_1e5_m_per_s": 8.25, "resistivity_times_mean_free_path_1e-16_ohm_m2": 18.0, "lowest_plasma_frequency_eV": 1.89, "highest_plasma_frequency_eV": 5.82, "resistivity_times_mean_free_path_along_best_axis_1e-16_ohm_m2": 12.9, "resistivity_times_mean_free_path_along_worst_axis_1e-16_ohm_m2": 90.3}, "structure": {"cell": {"a": 4.237, "c": 6.667}, "sites": [["Tb", "1a", 0, 0, 0], ["Al", "2d", "1/3", "2/3", 0.3569], ["Ge", "2d", "1/3", "2/3", 0.7397]], "relaxed_in": "r²SCAN", "starting_structure": "a measured one from the Crystallography Open Database"}, "ground_state": {"method": "r²SCAN", "program": "our DFT code", "energy_above_hull_meV_per_atom": 0, "magnetic_order_without_4f_moments": "none"}, "notes_on_the_results": {"notes": ["The plasma frequency is 5.82 eV in the ab plane and 1.89 along c, with a root mean square of 4.87.", "The resistivity times λ is 12.9 × 10⁻¹⁶ Ω m² in the ab plane and 90.3 along c, with a harmonic mean of 18.0."]}, "run_times": {"this_property": ["Our DFT code, r²SCAN single point with band energies, 3 runs (5 atoms, 450 k-points): from 7 s (bands at 94 k-points) to 14 s (bands at 320 k-points) on 4 vCPUs (AMD EPYC), summing to 31 s.", "BoltzTraP2, band interpolation and Boltzmann transport, 2 runs (5 atoms, 3 bands): 7 s (231 irreducible k-points) and 8 s (94 irreducible k-points) on 4 vCPUs (AMD EPYC).", "Together these used 3.1 vCPU-minutes."]}}